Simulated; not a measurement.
{"formula": "KNbI3Cl3", "space_group": "R3m", "property": "spin–orbit splittings at the band edges", "method": {"name": "r²SCAN with spin–orbit coupling", "program": "dft", "known_error": "In our tests on 11 semiconductors with no atom heavier than tellurium, r²SCAN's split-off energies were typically 5% under the measured ones (in Carrier and Wei, arXiv:cond-mat/0403409), while its gaps are usually too narrow, and its spin splittings have had only one test against measurement (Sakano et al., arXiv:1205.3005)."}, "notes": ["The bands, and so the gap, were made self-consistent with spin–orbit coupling, with no atom moved.", "The remaining notes are on the crystal's structure and ground state.", "With spin–orbit coupling a gap in r²SCAN+rVV10 is usually too narrow, so it needn't be nearer the real one than the gap without."], "caution": "Some of these results are doubtful; see the notes after them.", "structure": {"cell": {"a": 7.779, "c": 17.667}, "sites": [["K", "3a", 0, 0, 0], ["Nb", "3a", 0, 0, 0.2361], ["I", "9b", 0.1659, 0.8341, 0.3271], ["Cl", "9b", 0.1887, 0.8113, 0.8264]], "relaxed_in": "r²SCAN+rVV10", "starting_structure": "a calculated one, made by putting other elements into a structure from the Materials Project or the Crystallography Open Database and relaxing it with the learned potential PET-OMat"}, "values": {"r²SCAN_gap_without_the_coupling_eV": 0.91, "r²SCAN_gap_with_the_coupling_eV": 0.68, "valence_top_at": "Γ", "conduction_bottom_at": "Γ", "valence_spin_splitting_meV": 0, "valence_spin_splitting_coefficient_α_eV_Å": 0.07, "conduction_spin_splitting_meV": 0, "conduction_spin_splitting_coefficient_α_eV_Å": 0.06}, "ground_state": {"method": "r²SCAN+rVV10", "program": "dft", "energy_above_hull_meV_per_atom": 74, "magnetic_order": "none"}, "notes_on_the_results": {"notes": ["r²SCAN's gap with the coupling, 0.68 eV, is well under HSE06's with spin–orbit coupling, 1.18, which can make the spin splittings many times too large.", "Without the coupling, the valence edge at Γ has three levels within 167 meV. With it, the second pair of levels there lies 168 meV lower than the first, and the third 494 meV lower. The closest fit to one threefold level has a split-off energy of 387 meV. That doesn't count as a value, since the fit misses one of the levels by 38 meV.", "Without the coupling, the conduction edge isn't a threefold level that lies clear of the other bands, so it gets no split-off energy.", "Spins at the valence edge: the band's two branches lie within 1 meV of each other. Near Γ they part by 2αk, with a linear coefficient α of 0.07 eV Å along [0 0 1] and next to nothing across it. The two branches carry next to no spin.", "Spins at the conduction edge: the band's two branches lie within 1 meV of each other. Near Γ they part by 2αk, with a linear coefficient α of 0.06 eV Å along [0 0 1] and next to nothing across it. The two branches carry next to no spin.", "The remaining notes are on the crystal's structure and ground state.", "The crystal's relaxation moved far from the starting structure.", "At its size, the gap in r²SCAN+rVV10 is typically 20 to 40% too narrow, by our tests, and can be under half the real one."]}, "run_times": {"this_property": ["r²SCAN single point, 2 runs (8 atoms): 10 s (3×3×3 k-mesh) and 20 s (5×5×5 k-mesh) on 4 vCPUs (Intel Xeon).", "r²SCAN single point with band energies, 2 runs (8 atoms, 80 k-points): 18 s (bands at 9 k-points) and 40 s (bands at 61 k-points) on 4 vCPUs (Intel Xeon).", "r²SCAN+SOC single point with band energies (8 atoms, 4×4×4 k-mesh, with a search for the band edges over many further k-points): 37 s on 16 vCPUs (Intel Xeon).", "Together these used 16 vCPU-minutes."]}}